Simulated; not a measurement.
{"formula": "Tl3FeO6", "space_group": "Cmc2_1", "property": "Bader charges", "method": {"name": "r²SCAN, with Bader's analysis of the density", "program": "our DFT code", "known_error": "In our tests on over 100 crystals, our DFT code's and VASP's mean charges of an element differed by 0.01 e in the median, and by about 0.3 e at most, in perchlorates, where our DFT code's match a calculation with all the electrons."}, "notes": ["Sites are numbered by element in the order of the structure's list, and are given only where an element's atoms differ by 0.05 e or more.", "A Bader charge is not an oxidation state: in a salt it's usually smaller, and in an alloy it also counts how the atoms share the space.", "Our own script averages the atoms' charges, and gives any maximum of the density on a bond between two like atoms of a non-metal or metalloid to those atoms.", "Electrons between the atoms, as in an electride, count as an atom's unless the density has a maximum there.", "The values leave out spin–orbit coupling.", "The remaining notes are on the crystal's structure and ground state.", "Without a U, r²SCAN can turn an insulating oxide or halide with moments into a metal.", "r²SCAN can give a metal moments that are too large, or that the real one lacks, and can choose the wrong order."], "values": {"mean_charges_e": {"Tl": 1.62, "Fe": 1.73, "O": -1.1}, "charges_of_unlike_sites_e": {"O1": -1.11, "O2": -1.1, "O3": -1.13, "O4": -1.06}, "mean_basin_volumes_Å3": {"Tl": 16.1, "Fe": 9.7, "O": 13.1}}, "structure": {"cell": {"a": 8.922, "b": 10.848, "c": 5.641}, "sites": [["Tl", "4a", 0, 0.1008, 0], ["Tl", "8b", 0.2, 0.3864, 0.0406], ["Fe", "4a", 0, 0.3201, 0.5376], ["O", "4a", 0, 0.2719, 0.2112], ["O", "4a", 0, 0.488, 0.4969], ["O", "8b", 0.1558, 0.2582, 0.7214], ["O", "8b", 0.1608, 0.0081, 0.2767]], "relaxed_in": "r²SCAN", "starting_structure": "a calculated one from the Open Quantum Materials Database"}, "ground_state": {"method": "r²SCAN", "program": "our DFT code", "energy_above_hull_meV_per_atom": 75, "magnetic_order": "antiferromagnetic"}, "run_times": {"this_property": ["Our DFT code, r²SCAN single point with Bader charges (40 atoms, 180 k-points, spin-polarised): 2.4 min on 16 vCPUs (Intel Xeon)."]}}